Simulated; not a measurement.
{"material": "amorphous Nb₀.₆Ta₀.₄O₂.₅ on 4H-SiC", "family": "amorphous insulators on GaN and silicon carbide", "design": {"channel": "4H-SiC", "host": "Nb", "guest": "Ta", "share": 0.4, "nitrogen": 0}, "what": "one cell of amorphous Nb₀.₆Ta₀.₄O₂.₅", "formula": "Nb17Ta11O70", "method": "Quenched from the melt with the learned potential PET-MAD, which also gave the vibrations, and relaxed with its cell in r²SCAN (our DFT code). The gap with vibrations is from one snapshot, so its difference from the gap at rest is noisy. A gap is at Γ. It passes over one filled level for every 20 anions, and up to as many empty ones that are spread over fewer than ten atoms. Our DFT code is version 0.2.0, and VASP is version 6.6.1, in our patched build r10. PET-MAD gives forces in two ways, as the gradient of its energy and by a quicker direct prediction, which needn't agree with it. This cell was quenched with the gradient, and the glasses in the method's own check against measurements with the direct forces. The optical permittivity is from r²SCAN in VASP.", "check_against_measurements": {"summary": "Barriers for holes were compared with 18 photoemission values from three groups, mostly of simple oxides on GaN. A change of insulator within one group's values was 0.63 eV off, against 1.03 eV for predicting no change, but among the metal oxides alone it was hardly better than predicting no change. Barriers for electrons failed the same check (1.6 eV off, no better than no change), and oxynitrides, the interface's own dipole and the other properties are unchecked.", "properties": {"barrier for holes": {"bar": "missed, with an error in a change of 0.63 eV, where 0.5 was allowed and predicting no change gives 1.03", "least_change_taken_as_resolved": "0.65 eV"}}, "failed": {"barrier for electrons": "an error in a change of 1.63 eV, against a bar of 0.50 and 1.60 for predicting no change"}}, "known_limit": "Against 12 measured cases on GaN and SiC, ten of this method's conduction edges were within about 0.8 eV, as often high as low. MgO's was about 3 eV too low, and that of an oxide of Al and Ti 1.5 eV too high. So a change in the barrier for electrons between insulators was no better than predicting none.", "caveats": ["By our own rule, a cell is partly crystallised if its cations' strongest Bragg peak is over half a perfect crystal's. Glassy ones have 0.15 to 0.4 of it, and some lie between.", "The hybrid's gaps of these glasses can miss those of real films by about 2 eV either way. Silica's is 9.9 eV against a measured 8.9 (Afanas'ev and Stesmans, 2000), and MgO's barriers on GaN are 2.3 eV for holes and 0.1 for electrons, against a measured 1.2 and 2.8 (Supardan and colleagues, 2019)."], "quench_ps": 13.8, "partly_crystallised": false, "density_g_cm3": 5.208, "optical_permittivity_zz": 4.209, "gap_ev": {"r2scan": 3.603, "hse06": 4.638, "dielectric_dependent_pbe0": 5.288, "dielectric_dependent_pbe0_with_vibrations": 4.614}, "cations": {"Nb": {"anions_around": 5.471, "median_bond_angstrom": 1.937}, "Ta": {"anions_around": 5.818, "median_bond_angstrom": 1.96}}, "largest_force_left_ev_angstrom": 0.033, "structure_from_learned_potential": {"lattice_angstrom": [[11.594, 0.0, 0.0], [0.0, 11.594, 0.0], [0.0, 0.0, 11.594]], "sites_fractional": [["Nb", 0.6151, 0.3651, 0.4592], ["O", 0.5798, 0.2823, 0.3287], ["O", 0.0391, 0.188, 0.0995], ["O", 0.4181, 0.6319, 0.069], ["Nb", 0.3861, 0.9942, 0.2695], ["Ta", 0.0622, 0.3509, 0.0031], ["O", 0.1069, 0.1592, 0.4891], ["Ta", 0.8563, 0.1766, 0.0875], ["O", 0.2666, 0.0206, 0.4075], ["O", 0.4466, 0.3654, 0.7332], ["O", 0.2844, 0.5754, 0.3646], ["Ta", 0.2073, 0.1505, 0.7899], ["O", 0.4265, 0.8841, 0.1463], ["O", 0.3205, 0.4286, 0.9658], ["O", 0.7584, 0.9649, 0.7891], ["Ta", 0.2018, 0.4344, 0.2857], ["Ta", 0.2591, 0.1947, 0.405], ["O", 0.6835, 0.163, 0.0286], ["Nb", 0.3605, 0.7781, 0.0491], ["O", 0.2914, 0.5233, 0.6151], ["O", 0.5033, 0.6221, 0.7235], ["O", 0.8591, 0.0907, 0.9469], ["O", 0.1695, 0.2702, 0.2868], ["O", 0.2463, 0.3704, 0.4481], ["O", 0.6028, 0.7387, 0.2641], ["Nb", 0.8991, 0.9199, 0.3084], ["O", 0.906, 0.0413, 0.1816], ["O", 0.7378, 0.9773, 0.3151], ["Ta", 0.3412, 0.3596, 0.6013], ["Nb", 0.3243, 0.6308, 0.5029], ["Nb", 0.7101, 0.099, 0.8697], ["O", 0.8177, 0.7788, 0.34], ["O", 0.8743, 0.8126, 0.9509], ["O", 0.1093, 0.9279, 0.5615], ["Nb", 0.116, 0.8, 0.6808], ["Nb", 0.4033, 0.9823, 0.8172], ["O", 0.6608, 0.8201, 0.5256], ["Nb", 0.6731, 0.5895, 0.2617], ["O", 0.0396, 0.7737, 0.3703], ["O", 0.6413, 0.2626, 0.5794], ["Nb", 0.5521, 0.4775, 0.779], ["O", 0.201, 0.7725, 0.0573], ["O", 0.5417, 0.0533, 0.8581], ["O", 0.067, 0.9462, 0.0122], ["O", 0.6943, 0.4438, 0.7184], ["O", 0.0769, 0.0828, 0.7277], ["Ta", 0.0368, 0.7775, 0.0078], ["O", 0.4968, 0.3007, 0.0914], ["O", 0.0708, 0.5453, 0.3051], ["O", 0.0806, 0.6317, 0.6597], ["O", 0.3708, 0.2176, 0.5249], ["O", 0.6495, 0.5266, 0.4031], ["Ta", 0.6455, 0.8571, 0.3691], ["O", 0.0505, 0.4757, 0.8972], ["Ta", 0.1691, 0.8735, 0.4049], ["Nb", 0.9885, 0.5511, 0.7651], ["O", 0.9598, 0.8201, 0.1745], ["O", 0.0158, 0.6372, 0.0947], ["O", 0.6812, 0.7595, 0.7502], ["O", 0.5025, 0.9326, 0.3744], ["O", 0.9175, 0.99, 0.4599], ["O", 0.2223, 0.7574, 0.5327], ["O", 0.9547, 0.8556, 0.7032], ["O", 0.1453, 0.2469, 0.9109], ["O", 0.2873, 0.0572, 0.9082], ["Ta", 0.5571, 0.7606, 0.6448], ["O", 0.2293, 0.8569, 0.7614], ["Nb", 0.4303, 0.457, 0.0618], ["Nb", 0.0911, 0.0379, 0.1396], ["O", 0.5966, 0.5022, 0.1645], ["Nb", 0.7953, 0.3203, 0.6392], ["O", 0.9011, 0.3243, 0.0208], ["Nb", 0.5942, 0.2088, 0.1754], ["O", 0.762, 0.2332, 0.2075], ["O", 0.8622, 0.6415, 0.7852], ["O", 0.0662, 0.7241, 0.8591], ["Ta", 0.8293, 0.8151, 0.7983], ["O", 0.4706, 0.6971, 0.5103], ["O", 0.7328, 0.2218, 0.7805], ["O", 0.925, 0.4199, 0.6946], ["O", 0.8345, 0.5738, 0.2331], ["O", 0.1254, 0.4168, 0.1311], ["O", 0.468, 0.8808, 0.6879], ["O", 0.2901, 0.8351, 0.3112], ["O", 0.2296, 0.2871, 0.6988], ["O", 0.0744, 0.976, 0.2986], ["O", 0.4077, 0.8375, 0.9088], ["Nb", 0.9704, 0.6615, 0.2509], ["O", 0.5546, 0.4788, 0.9351], ["O", 0.374, 0.1609, 0.2952], ["Nb", 0.005, 0.0757, 0.5707], ["O", 0.2466, 0.0305, 0.1625], ["O", 0.5317, 0.0669, 0.1928], ["O", 0.4784, 0.4296, 0.5163], ["O", 0.3403, 0.4381, 0.2056], ["O", 0.3323, 0.0761, 0.703], ["O", 0.891, 0.1858, 0.6109], ["O", 0.7885, 0.3849, 0.4951]]}, "structure_after_r2scan": {"lattice_angstrom": [[11.172, -0.157, 0.031], [-0.157, 11.14, 0.206], [0.031, 0.206, 12.022]], "sites_fractional": [["Nb", 0.6053, 0.3529, 0.468], ["O", 0.5818, 0.2765, 0.339], ["O", 0.0448, 0.2154, 0.1002], ["O", 0.4107, 0.6252, 0.0774], ["Nb", 0.399, 0.9933, 0.2611], ["Ta", 0.091, 0.3648, 0.0016], ["O", 0.1083, 0.1308, 0.5036], ["Ta", 0.8598, 0.206, 0.0885], ["O", 0.2815, 0.0009, 0.4106], ["O", 0.4246, 0.368, 0.7264], ["O", 0.3072, 0.5613, 0.3572], ["Ta", 0.2024, 0.1374, 0.7975], ["O", 0.438, 0.8977, 0.1308], ["O", 0.2718, 0.4183, 0.9872], ["O", 0.7567, 0.9596, 0.8249], ["Ta", 0.1949, 0.4237, 0.2874], ["Ta", 0.2585, 0.1772, 0.4117], ["O", 0.6827, 0.1953, 0.0309], ["Nb", 0.3636, 0.7816, 0.0463], ["O", 0.2767, 0.5213, 0.5957], ["O", 0.4936, 0.628, 0.6939], ["O", 0.8586, 0.0919, 0.9732], ["O", 0.1599, 0.2444, 0.2889], ["O", 0.2279, 0.3561, 0.4462], ["O", 0.5946, 0.7149, 0.2558], ["Nb", 0.8949, 0.9267, 0.3043], ["O", 0.9053, 0.0706, 0.2014], ["O", 0.7277, 0.9625, 0.3109], ["Ta", 0.3156, 0.3531, 0.6002], ["Nb", 0.3692, 0.6086, 0.4861], ["Nb", 0.7091, 0.1027, 0.8931], ["O", 0.8117, 0.7609, 0.3426], ["O", 0.8599, 0.8002, 0.9698], ["O", 0.1102, 0.8987, 0.5547], ["Nb", 0.1163, 0.8306, 0.7048], ["Nb", 0.4104, 0.9754, 0.8139], ["O", 0.6862, 0.8486, 0.5273], ["Nb", 0.6619, 0.5645, 0.2444], ["O", 0.0363, 0.7718, 0.3639], ["O", 0.6281, 0.2469, 0.5908], ["Nb", 0.5368, 0.4828, 0.7682], ["O", 0.2, 0.7833, 0.0225], ["O", 0.5401, 0.0538, 0.8815], ["O", 0.0644, 0.9723, 0.0518], ["O", 0.6819, 0.4394, 0.7162], ["O", 0.0905, 0.0387, 0.7289], ["Ta", 0.0243, 0.8105, 0.0254], ["O", 0.4693, 0.2855, 0.0726], ["O", 0.0666, 0.5403, 0.3148], ["O", 0.0914, 0.6608, 0.682], ["O", 0.3722, 0.2161, 0.5241], ["O", 0.6482, 0.5118, 0.3865], ["Ta", 0.6463, 0.8247, 0.3746], ["O", 0.0695, 0.4919, 0.888], ["Ta", 0.1854, 0.8519, 0.4002], ["Nb", 0.9938, 0.5429, 0.7593], ["O", 0.941, 0.8294, 0.1772], ["O", 0.0292, 0.6548, 0.1087], ["O", 0.7009, 0.7512, 0.7415], ["O", 0.5023, 0.914, 0.3606], ["O", 0.9077, 0.9819, 0.4566], ["O", 0.2749, 0.7476, 0.4953], ["O", 0.9295, 0.8855, 0.6822], ["O", 0.1392, 0.2382, 0.9061], ["O", 0.2754, 0.0263, 0.9024], ["Ta", 0.5808, 0.775, 0.6367], ["O", 0.2663, 0.8594, 0.7442], ["Nb", 0.4129, 0.4465, 0.0569], ["Nb", 0.1061, 0.0746, 0.1695], ["O", 0.5813, 0.4544, 0.1605], ["Nb", 0.7888, 0.3053, 0.6434], ["O", 0.9139, 0.3472, 0.0042], ["Nb", 0.5912, 0.2392, 0.1745], ["O", 0.7625, 0.2743, 0.1993], ["O", 0.8755, 0.6346, 0.8044], ["O", 0.0361, 0.8169, 0.8549], ["Ta", 0.8448, 0.8179, 0.8109], ["O", 0.5219, 0.7046, 0.4876], ["O", 0.7387, 0.2211, 0.7909], ["O", 0.9246, 0.4125, 0.6887], ["O", 0.8279, 0.5641, 0.2154], ["O", 0.1146, 0.4254, 0.1436], ["O", 0.4958, 0.8994, 0.6872], ["O", 0.2773, 0.8374, 0.273], ["O", 0.1977, 0.2802, 0.6909], ["O", 0.0784, 0.9857, 0.3067], ["O", 0.4265, 0.8235, 0.9087], ["Nb", 0.9653, 0.6582, 0.2531], ["O", 0.5198, 0.485, 0.9207], ["O", 0.3818, 0.1622, 0.3049], ["Nb", 0.9889, 0.0428, 0.5766], ["O", 0.2647, 0.0581, 0.1575], ["O", 0.5486, 0.0829, 0.1985], ["O", 0.4688, 0.4432, 0.5133], ["O", 0.3345, 0.421, 0.2035], ["O", 0.352, 0.1045, 0.7223], ["O", 0.8849, 0.1681, 0.6177], ["O", 0.7791, 0.3798, 0.5022]]}, "run_times": ["r²SCAN and HSE06 on the channel's crystal in our DFT code (8 atoms): 8 s on 16 vCPUs (Intel Xeon).", "melt and quench of the insulator on the channel with PET-MAD, 10 runs (278 atoms): 1,050 to 1,854 s each on 16 vCPUs (AMD EPYC).", "r²SCAN relaxation of the stack in our DFT code, 10 runs (374 atoms): 316 to 872 s each on 16 vCPUs (Intel Xeon).", "melt, quench and vibrations of the glass with PET-MAD, on its energy's gradient, 6 runs (98 atoms): 3,064 to 4,422 s each on 4 vCPUs (AMD EPYC).", "r²SCAN relaxation of the glass in our DFT code, 6 runs (98 atoms): 240 to 503 s each on 16 vCPUs (AMD EPYC, Intel Xeon).", "levels of the glass in our DFT code, once with HSE06 and twice with dielectric-dependent PBE0, 6 runs (98 atoms): 241 to 470 s each on 16 vCPUs (AMD EPYC, Intel Xeon)."]}